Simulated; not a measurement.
{"formula": "Li3P11", "space_group": "Cm", "property": "orbital make-up of the electronic states", "method": {"name": "r²SCAN, with Löwdin's projections of the states", "program": "our DFT code", "known_error": "In our tests on 61 crystals, our DFT code and VASP agreed within 0.05 eV on a centre and 1 point on a share nine times in ten, but another choice of orbitals often changes a share by 10 to 60% of itself, and typically moves a centre by 0.1 eV, or by 0.3 for an early metal's d and 0.7 for a metal's p."}, "notes": ["Our DFT code projects the states on free atoms' orbitals, made orthogonal by Löwdin's method, and our own script averages over energy, so counts and shares are approximate.", "A shell's centre is the mean energy of the middle 80% of its filled states, over all its element's atoms, and its marks are the means around their 10% and 90% points. Its count includes its share of the bonds, so a formally empty shell has one too.", "Energies are from the valence-band top, and states are counted down to −17 eV. A shell may have gaps between its marks, so its centre is a mean and needn't be a level. Weight in a distant band can pull a mark far out, and the centre too.", "The shares of the highest filled and the lowest empty state are means over any states that are degenerate with them. Those within 0.3 eV can differ, since a flatter band nearby can outweigh that state.", "The rest of the states lies in shells that aren't named, such as most elements' outer s, or in no orbital, as between the atoms. Most metals' empty p shells aren't projected on, so their neighbours' counts and shares take in part of that weight.", "The remaining notes are on the crystal's structure and ground state.", "The gap in r²SCAN is typically 20 to 30% too narrow, by our tests."], "values": {"filled_shells": {"P 3p": {"electrons_per_atom": 3.5, "centre_eV": -3.79, "lower_mark_eV": -9.7, "upper_mark_eV": -1.0}}, "shares_within_0.3_eV_of_the_valence_band_top_percent": {"P 3p": 92, "the rest": 8}, "shares_within_0.3_eV_of_the_conduction_band_bottom_percent": {"P 3p": 70, "the rest": 30}, "shares_of_the_highest_filled_state_percent": {"P 3p": 92, "the rest": 8}, "shares_of_the_lowest_empty_state_percent": {"P 3p": 70, "the rest": 30}}, "structure": {"cell": {"a": 13.093, "b": 7.502, "c": 6.77, "beta": 119.1}, "sites": [["Li", "2a", 0, 0, 0], ["Li", "2a", 0.294, 0, 0.0249], ["Li", "2a", 0.5876, 0, 0.8131], ["P", "2a", 0.0853, 0, 0.7222], ["P", "2a", 0.4963, 0, 0.0639], ["P", "2a", 0.8104, 0, 0.0473], ["P", "4b", 0.0232, 0.245, 0.5309], ["P", "4b", 0.0839, 0.2707, 0.2735], ["P", "4b", 0.2674, 0.3493, 0.4995], ["P", "4b", 0.3363, 0.2762, 0.2709]], "relaxed_in": "r²SCAN", "starting_structure": "a calculated one from the Open Quantum Materials Database"}, "ground_state": {"method": "r²SCAN", "program": "our DFT code", "energy_above_hull_meV_per_atom": 0, "magnetic_order": "none"}, "run_times": {"this_property": ["Our DFT code, r²SCAN single point with density of states (14 atoms, 5×5×5 k-mesh, 10×10×10 k-mesh for the density of states): 33 s on 16 vCPUs (AMD EPYC)."]}}